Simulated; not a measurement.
{"formula": "GdAgSe2", "space_group": "I4_1md", "property": "band gap and magnetic moments under pressure", "method": {"name": "r²SCAN+rVV10, from cells of slightly less and more volume with the shape and atoms relaxed, at 0 K", "program": "dft", "known_error": "In our tests of r²SCAN on nine mostly stiff crystals without moments, the gap's dE/d ln V was on average 1.0 eV from the measured one and its dE/dP 7 meV per GPa, though a soft crystal's error per GPa can be many times that, and those tests say nothing of a magnet's slopes."}, "notes": ["The remaining notes are on the crystal's structure and ground state.", "r²SCAN+rVV10 can choose the wrong magnetic order, or give one to a crystal that really has none."], "caution": "Some of these results are doubtful; see the notes after them.", "values": {"gap_slope_with_pressure_meV_per_GPa": null, "gap_slope_with_log_volume_eV": null, "least_direct_gap_slope_with_log_volume_eV": null, "log_moment_slope_with_log_volume": null, "hydrostatic_bulk_modulus_GPa": null}, "structure": {"cell": {"a": 5.7, "c": 12.107}, "sites": [["Ag", "4a", 0, 0, 0], ["Gd", "4a", 0, 0, 0.4749], ["Se", "4a", 0, 0, 0.2359], ["Se", "4a", 0, 0, 0.712]], "relaxed_in": "r²SCAN+rVV10", "starting_structure": "a calculated one from the Materials Project"}, "ground_state": {"method": "r²SCAN+rVV10", "program": "dft", "energy_above_hull_meV_per_atom": 38, "band_gap_eV": 0.99, "magnetic_order": "antiferromagnetic"}, "notes_on_the_results": {"notes": ["Under pressure the cell's shape doesn't follow smoothly, so the numbers that follow may be far off, and don't count as results. With 2% less and more volume (steps of 0.02 in ln V), and the shape and atoms relaxed, in the same magnetic order, the pressure changes by +0.89 and −1.03 GPa, which is a bulk modulus of 48.0 GPa. Each 1% of volume changes a by −0.03% and c by 1.06%. The r²SCAN+rVV10 gap changes by +26 meV when squeezed and by +120 meV when stretched. Those make no single slope. The squeezed side alone gives a dE/d ln V of −1.30 eV and the stretched side 5.98, and neither counts as a result. The least direct gap changes by +47 meV when squeezed and by +120 meV when stretched. Those make no single slope. The squeezed side alone gives a dE/d ln V of −2.36 eV and the stretched side 5.98, and neither counts as a result. The integral of the spin density's size, which is 1.79 μB per atom, changes by +0.09% when squeezed and by +0.05% when stretched, so d ln m/d ln V is −0.01.", "Its elastic constants didn't settle whether the structure is mechanically stable, and these results are for it with its symmetry kept.", "The remaining notes are on the crystal's structure and ground state.", "The crystal lies 38 meV per atom above another structure of this formula, one from Alexandria in space group P-42_1m.", "At its size, the gap in r²SCAN+rVV10 is typically 20 to 40% too narrow, by our tests, and can be under half the real one."]}, "run_times": {"this_property": ["r²SCAN+rVV10 relaxation in a fixed cell, 9 runs (16 atoms, 90 k-points, spin-polarised): from 67 s (3 steps) to 2.5 min (8 steps) on 16 vCPUs (AMD EPYC), summing to 17 min.", "r²SCAN+rVV10 single point with band energies, 3 runs (16 atoms, 90 k-points, spin-polarised): from 52 s to 87 s (both of those: bands at 36 k-points) on 16 vCPUs (AMD EPYC), summing to 3.2 min.", "Together these used 5.4 vCPU-hours."]}}